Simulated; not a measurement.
{"formula": "Ba3AuAl4", "space_group": "Pmmn", "property": "electric field gradients and quadrupole couplings", "method": {"name": "r²SCAN", "program": "dft", "known_error": "These runs use's own PAW data, which differ from the ground state's."}, "notes": ["The gradients are for atoms at rest. Vzz is the tensor's principal value of largest size. A coupling is the size of eQVzz/h, for the isotope's tabulated quadrupole moment Q (Stone, IAEA, INDC(NDS)-0833, 2021). A site's number counts its element's sites in the structure's order.", "Spin–orbit coupling is left out, which can move the gradients at and beside Au. In our tests it moved some heavy elements' by next to nothing, and Bi's in Bi₂Se₃ by over half."], "caution": "Some of these results are doubtful; see the notes after them.", "values": {"sites": {"Ba1": {"Vzz_1e21_V_per_m2": 22.4, "asymmetry": 0.92, "isotope": "137Ba", "quadrupole_coupling_size_MHz": 128, "highest_NQR_line_MHz": 72.3}, "Ba2": {"Vzz_1e21_V_per_m2": -11.0, "asymmetry": 0.37, "isotope": "137Ba", "quadrupole_coupling_size_MHz": 62.7, "highest_NQR_line_MHz": 32.1}, "Au": {"Vzz_1e21_V_per_m2": -38.5, "asymmetry": 0.57, "Vzz_axis": "along c", "isotope": "197Au", "quadrupole_coupling_size_MHz": 509, "highest_NQR_line_MHz": 268}, "Al1": {"Vzz_1e21_V_per_m2": -0.72, "asymmetry": 0.34, "isotope": "27Al", "quadrupole_coupling_size_MHz": 2.54, "highest_NQR_line_MHz": 0.744}, "Al2": {"Vzz_1e21_V_per_m2": 1.66, "asymmetry": 0.68, "isotope": "27Al", "quadrupole_coupling_size_MHz": 5.88, "highest_NQR_line_MHz": 1.64}}}, "structure": {"origin_choice": 2, "cell": {"a": 6.194, "b": 12.891, "c": 6.384}, "sites": [["Ba", "2a", 0.25, 0.25, 0.0195], ["Ba", "4e", 0.25, 0.5058, 0.6892], ["Au", "2b", 0.25, 0.75, 0.8233], ["Al", "4e", 0.25, 0.6433, 0.1879], ["Al", "4f", 0.5145, 0.25, 0.5254]], "relaxed_in": "r²SCAN", "starting_structure": "a calculated one from the Alexandria database"}, "ground_state": {"method": "r²SCAN", "program": "dft", "energy_above_hull_meV_per_atom": 65, "magnetic_order": "none"}, "notes_on_the_results": {"notes": ["By Löwdin's projections in the DFT code, Au's d orbitals hold 9.60 electrons, and dxy + dx²−y² − (dxz + dyz)/2 − dz² is +0.06, with z along the axis of Vzz. These counts move charge from anions to cations, so they compare only between sites with like neighbours, and to about 0.03 electron. A positive imbalance makes Vzz more positive, but uneven p orbitals, which aren't counted, often outweigh it.", "The gradient at Au is less sure than the known error says. Those of linear gold(I) were 11 to 38% too small, and those of square-planar gold(III) up to 1.9 mm/s off, most of all where the measured one is near zero.", "At Ba1, Ba2, Al1 and Al2, a coarser mesh of k-points may change the gradient by up to a quarter, or by 0.04 × 10²¹ V/m² where it is small.", "Where the asymmetry is near 1, Vzz's sign and axis say little."]}, "run_times": {"this_property": ["r²SCAN single point with electric field gradients (16 atoms, 392 k-points): 70 s on 4 vCPUs (Intel Xeon).", "r²SCAN single point with electric field gradients on a coarser k-mesh as a check (16 atoms, 180 k-points): 83 s on 4 vCPUs (Intel Xeon).", "r²SCAN single point (16 atoms, 180 k-points): 14 s on 16 vCPUs (AMD EPYC).", "Together these used 14 vCPU-minutes."]}}